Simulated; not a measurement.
{"formula": "Mo2C", "space_group": "P-31m", "property": "core-level binding energy in X-ray photoemission", "of": {"line": "Mo 3d5/2"}, "method": {"name": "HSE06 without the valence electrons' spin–orbit coupling, with a core electron lifted to the Fermi level on one atom in a supercell of 54 atoms, and the valence electrons relaxed (ΔSCF)", "program": "dft", "known_error": "In our tests without moments, this calculation in HSE06 put 15 measured lines of elements past Ti too low by 0.4 to 2.8 eV, so only differences between one element's crystals should be set against measurements."}, "notes": ["The energies are the calculation's own, with no measured line to set their scale. In the supercell, the DFT code's search for a lower state of the electrons was off. Satellites, vibrations and surfaces are left out."], "values": {"binding_energy_from_the_fermi_level_eV": 227.13, "counted_from": "the Fermi level"}, "structure": {"cell": {"a": 5.214, "c": 4.756}, "sites": [["Mo", "6k", 0.3333, 0, 0.2485], ["C", "1a", 0, 0, 0], ["C", "2d", "1/3", "2/3", 0.5]], "relaxed_in": "r²SCAN", "starting_structure": "a calculated one from the Open Quantum Materials Database"}, "ground_state": {"method": "r²SCAN", "program": "dft", "energy_above_hull_meV_per_atom": 19, "magnetic_order": "none"}, "notes_on_the_results": {"notes": ["The same calculation in plain r²SCAN gives 228.59 eV. Part of that difference is the core's own, and alike in all of the element's crystals.", "The remaining notes are on the crystal's structure and ground state.", "The crystal lies 19 meV per atom above another structure of this formula, one from the Materials Project in space group Pbcn."]}, "run_times": {"this_property": ["HSE06 single point (9 atoms, 288 k-points): 56 s on 16 vCPUs (AMD EPYC).", "HSE06 ΔSCF core-level binding energy from a ground state and a spin-polarised core-hole run (54 atoms, 48 k-points): 73 min on 32 vCPUs (Intel Xeon).", "r²SCAN single point (9 atoms, 288 k-points): 7 s on 4 vCPUs (AMD EPYC).", "r²SCAN ΔSCF core-level binding energy from a ground state and a spin-polarised core-hole run (54 atoms, 48 k-points): 3.7 min on 16 vCPUs (AMD EPYC).", "Together these used 40 vCPU-hours."]}}